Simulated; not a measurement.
{"formula": "TaNbRh2", "space_group": "P4/mmm", "property": "plasma frequency and Fermi velocity", "method": {"name": "r²SCAN", "program": "The DFT code and BoltzTraP2 26.3.1", "known_error": "In our tests on 28 metals, its plasma frequencies missed the measured ones by 13% in the median and were mostly too high, most of all in the magnets Fe and FeSn, at 1.7 and 2.6 times the measured."}, "notes": ["BoltzTraP2 interpolated the bands from 294 irreducible k-points. The sums over the Fermi surface are at 300 K, without spin–orbit coupling. The plasma frequency is Drude's, unscreened. All electrons are taken to have one mean free path λ, which isn't calculated. Correlations that make electrons heavier are left out."], "structure": {"cell": {"a": 4.034, "c": 3.838}, "sites": [["Ta", "1a", 0, 0, 0], ["Nb", "1c", 0.5, 0.5, 0], ["Rh", "2e", 0, 0.5, 0.5]], "relaxed_in": "r²SCAN", "starting_structure": "a calculated one from the Alexandria database"}, "values": {"plasma_frequency_eV": 7.41, "rms_fermi_velocity_1e5_m_per_s": 6.63, "resistivity_times_mean_free_path_1e-16_ohm_m2": 6.21, "lowest_plasma_frequency_eV": 7.28, "highest_plasma_frequency_eV": 7.67, "resistivity_times_mean_free_path_along_best_axis_1e-16_ohm_m2": 5.91, "resistivity_times_mean_free_path_along_worst_axis_1e-16_ohm_m2": 6.37}, "ground_state": {"method": "r²SCAN", "program": "dft", "energy_above_hull_meV_per_atom": 33, "magnetic_order": "none"}, "notes_on_the_results": {"notes": ["The plasma frequency is 7.28 eV in the ab plane and 7.67 along c, with a root mean square of 7.41. On their own k-mesh, these sums have 0.75 states per eV and atom at the Fermi level.", "The resistivity times λ is 6.37 × 10⁻¹⁶ Ω m² in the ab plane and 5.91 along c, with a harmonic mean of 6.21."]}, "run_times": {"this_property": ["r²SCAN single point with band energies, 3 runs (4 atoms, 686 k-points): from 7 s (bands at 120 k-points) to 27 s (bands at 320 k-points) on 4 vCPUs, summing to 42 s.", "BoltzTraP2, band interpolation and Boltzmann transport, 2 runs (4 atoms, 6 bands): 13 s (120 irreducible k-points) and 14 s (294 irreducible k-points) on 4 vCPUs (Intel Xeon).", "Together these used 4.6 vCPU-minutes."]}}